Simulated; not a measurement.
{"formula": "HfRh3Ge2", "space_group": "P6_3/mmc", "property": "Bader charges", "method": {"name": "r²SCAN, with Bader's analysis of the density", "program": "our DFT code", "known_error": "In our tests on over 100 crystals, our DFT code's and VASP's mean charges of an element differed by 0.01 e in the median, and by about 0.3 e at most, in perchlorates, where our DFT code's match a calculation with all the electrons."}, "notes": ["Sites are numbered by element in the order of the structure's list, and are given only where an element's atoms differ by 0.05 e or more.", "A Bader charge is not an oxidation state: in a salt it's usually smaller, and in an alloy it also counts how the atoms share the space.", "Our own script averages the atoms' charges, and gives any maximum of the density on a bond between two like atoms of a non-metal or metalloid to those atoms.", "Electrons between the atoms, as in an electride, count as an atom's unless the density has a maximum there.", "The values leave out spin–orbit coupling."], "structure": {"cell": {"a": 4.244, "c": 11.651}, "sites": [["Hf", "2b", 0, 0, 0.25], ["Rh", "2a", 0, 0, 0], ["Rh", "4f", "1/3", "2/3", 0.1262], ["Ge", "4f", "1/3", "2/3", 0.5932]], "relaxed_in": "r²SCAN", "starting_structure": "a calculated one from the Alexandria database"}, "values": {"mean_charges_e": {"Hf": 1.85, "Rh": -0.76, "Ge": 0.22}, "charges_of_unlike_sites_e": {"Rh1": -0.44, "Rh2": -0.92}, "mean_basin_volumes_Å3": {"Hf": 13.0, "Rh": 16.7, "Ge": 13.8}}, "ground_state": {"method": "r²SCAN", "program": "our DFT code", "energy_above_hull_meV_per_atom": 9, "magnetic_order": "none"}, "run_times": {"this_property": ["Our DFT code, r²SCAN single point with Bader charges (12 atoms, 720 k-points): 38 s on 4 vCPUs (AMD EPYC)."]}}